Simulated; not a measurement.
{"material": "P-6m2 TaN(10-10) on Im-3m Cr(100)", "family": "joints between two conductors", "design": {"substrate": "Cr", "film": "TaN P-6m2", "fit": 1}, "method": "One abrupt interface between two stoichiometric slabs in vacuum, at 0 K, with the film strained to the substrate. Indices are on the axes of each space group's standard setting. Each crystal was relaxed beforehand in r²SCAN+rVV10 in VASP. The learned potential PET-MAD ranked its faces and endings, and with D3 chose the arrangement, and but for magnetic metals and some other magnets set the film's thinning and inner displacements and each slab's far face, which DFT holds as they are. r²SCAN+rVV10 in our DFT code (PAW, 480 eV, dipole correction) relaxed up to 6 Å on each side of the interface, and the same atoms of each slab alone, for up to three pairs of endings. The values are those of the pair with the highest work of separation less the cost of its two cuts, which is the potential's less what the bare slabs gain in DFT.", "check_against_measurements": {"summary": "The works were compared with published values for 30 pairs. The 6 pairs of solid elements, whose values rest on estimated surface energies, were 0.27 J/m² off (root mean square), but the 24 of a metal on a carbide, nitride or boride, mostly measured as liquid drops and then raised by 28% (the median by which the solid metals' calculated surface energies exceed their liquids' measured surface tensions), were 1.3 J/m² too high on average, and their differences hardly beat predicting none (1.15 against 1.26 J/m²). The work functions of 41 faces, nearly all of elements, were 0.31 eV off, and 0.11 eV too low on average. Works between other compounds, and the distance, are unchecked. About a fifth of the library was added after this comparison: most of its magnets, ordered alloys and semimetals, every crystal of over 24 atoms, and those with Pr, Nd or a noble gas.", "properties": {"work of separation": {"bar": "missed, with an error in a change of 1.18 J/m², against a bar of 0.45 and 1.44 for predicting no change", "least_change_taken_as_resolved": "1.45 J/m²"}, "contact potential": {"bar": "missed, with an error in a change of 0.41 eV, against a bar of 0.30 and 0.82 for predicting no change", "least_change_taken_as_resolved": "0.45 eV"}}}, "warnings": ["r²SCAN makes chromium's moments several times too large, and its real order is a spin-density wave, so these values needn't be real chromium's.", "Chromium's calculated lattice constant is 2.3% over the measured one, so the strains aren't real chromium's.", "Nothing tests how far the two crystals would react in time, or whether this interface could be grown. Other faces, endings or oxygen contents can give very different values."], "substrate": {"formula": "Cr", "space_group": "Im-3m", "lattice_lengths_A": [2.951, 2.951, 2.951], "face": "(100)", "cells_in_the_ending": 1, "outer_planes_before_relaxing": "Cr, Cr at 1.5 Å, Cr at 3.0 Å", "space_group_note": "The group is that without the spins. The cell was relaxed in a magnetic order of lower symmetry.", "bare_work_function_eV": 3.83}, "film": {"formula": "TaN", "space_group": "P-6m2", "lattice_lengths_A": [2.931, 2.931, 2.881], "face": "(10-10)", "cells_in_the_ending": 1, "outer_planes_before_relaxing": "N, Ta at 0.8 Å, N at 2.5 Å", "on_the_relaxed_bare_face": "each element's outermost atom lies at a depth of 0.0 Å for N and 0.6 Å for Ta", "note": "The lattice lengths are the unstrained crystal's, and the bare levels the strained film's.", "bare_work_function_eV": 5.42}, "fit": "1 cell of TaN(10-10) on 1 of Cr(100), with [1-210] along [010], in 8.7 Å² and 18 atoms; the film is strained by +2.4% and +0.7% in the plane and −0.4% along its normal", "values": {"work_of_separation_J_per_m2": 4.35, "shortest_distance_across_A": 1.93, "contact_potential_eV": 1.59}, "standard_errors": {}, "definitions": {"work_of_separation_J_per_m2": "The energy to part the interface into two relaxed slabs, with the film still strained.", "shortest_distance_across_A": "The shortest distance between an atom of the substrate and one of the film.", "contact_potential_eV": "The film's work function less the substrate's, on the bare faces that join."}, "search": ["the learned potential PET-MAD, with D3's dispersion, relaxed 32 placings, and has a work of separation of 4.99 J/m² for this one", "Cr ends, before relaxing and in one cell of its face, in Cr, Cr at 1.5 Å, Cr at 3.0 Å", "TaN ends, before relaxing and in one cell of its face, in N, Ta at 0.8 Å, N at 2.5 Å", "the potential has no spin, and was given V in place of Cr", "in the search, magnetic Cr kept its bulk's structure throughout"], "other_endings": [], "bonding": "shortest distance across 1.93 Å (N–Cr, the film's atom first); contacts within 1.17 times their covalent radii and 0.7 Å of both atoms' shortest: N–Cr 11.5 per nm² at 1.93 Å", "magnetism": ["bulk Cr is antiferromagnetic, with 2.7 µB on Cr, which came lowest from 3 collinear starts in VASP's r²SCAN before it was relaxed, by 293 meV for each magnetic atom; longer and non-collinear orders weren't tried, and the real crystal's may differ", "in our DFT code's spheres, which differ from VASP's, its magnetic atoms nearest the interface have 2.3 µB on Cr, against 3.3 µB on Cr at the bare face; inside the slab they have 2.5 µB on Cr", "Cr's cells are counted as magnetic ones, and its slab's moments needn't cancel", "with spins started as in the bulk, the joined cell has −1.6 µB, and its parts 0.0"], "moments_of_the_structures_atoms_bohr_magnetons": [-3.27, 2.65, -2.46, 2.52, -2.45, 2.52, -2.38, 2.28, -0.42, -0.04, -0.02, -0.01, -0.02, 0.0, 0.0, 0.0, 0.01, -0.01], "structure": {"cell_A": [[2.951, 0.0, 0.0], [0.0, 2.951, 0.0], [0.0, 0.0, 36.0]], "symbols": "Cr Cr Cr Cr Cr Cr Cr Cr Ta N Ta N Ta N Ta N Ta N", "substrate_atoms": 8, "positions_from_the_learned_potential_A": [[1.48, 1.48, 6.55], [0.0, 0.0, 8.02], [1.48, 1.48, 9.5], [0.0, 0.0, 10.97], [1.48, 1.48, 12.45], [0.0, 0.0, 13.93], [1.48, 1.48, 15.4], [0.0, 0.0, 16.88], [1.47, 1.48, 29.45], [2.95, 2.95, 28.66], [2.95, 1.47, 26.98], [1.47, 2.95, 26.13], [1.47, 1.48, 24.45], [0.0, 2.95, 23.61], [2.95, 1.48, 21.92], [1.48, 2.95, 21.1], [1.48, 1.47, 19.37], [0.0, 2.95, 18.75]], "relaxed_positions_A": [[1.48, 1.48, 6.55], [0.0, 0.0, 8.02], [1.48, 1.48, 9.5], [0.0, 0.0, 10.97], [1.48, 1.48, 12.46], [-0.0, -0.0, 13.92], [1.48, 1.47, 15.43], [-0.0, -0.0, 16.83], [1.47, 1.47, 29.44], [2.95, 2.95, 28.65], [2.95, 1.47, 26.97], [1.47, 2.95, 26.12], [1.47, 1.47, 24.45], [0.0, 2.95, 23.61], [2.95, 1.47, 21.92], [1.48, 2.95, 21.09], [1.48, 1.47, 19.37], [0.0, 2.95, 18.75]], "largest_force_eV_per_A": 0.027}, "run_times": ["structure search with the learned potential PET-MAD and D3 (18 atoms): 51 s on 16 vCPUs (Intel Xeon).", "r²SCAN+rVV10 relaxation of a slab in our DFT code, 3 runs (8 to 18 atoms): 13 to 94 s each on 16 vCPUs (AMD EPYC).", "r²SCAN+rVV10 single point of a slab in our DFT code, 3 runs (8 to 18 atoms): 7 to 172 s each on 16 vCPUs (AMD EPYC)."]}